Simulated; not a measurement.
{"material": "amorphous SiO₂/largely crystalline HfO₂ with an oxide layer of 75% Sn and 25% Ca", "family": "dipole layers between amorphous silica and largely crystalline hafnia", "design": {"dopant": "Ca", "codopant": "Sn", "share": 75}, "added_cations_1e14_per_cm2": {"Ca": 1.81, "Sn": 5.44}, "method": "Learned potentials made this structure. NEP89 quenched the two films, and PET-MAD relaxed them, and then, with every mass set to 25 u, melted the middle of the stack at 5000 K, held it at 3200 K for 4.5 ps, cooled it to 1400 K in 9 ps and then to 100 K, and relaxed it. r²SCAN at 500 eV (PAW, Γ point, dipole correction) then relaxed it for up to 12 steps, towards 0.12 eV/Å. Atoms tagged 0 stayed where the potentials put them, and those tagged 2 moved as one body. The undoped stacks' and crystalline oxides' values were calculated beforehand in the DFT code, with the same PAW files. A threshold shift is the vacuum step of a blank, which is the same stack with a layer of HfO₂, less this stack's.", "check_against_measurements": "This method missed its check: for six elements, differences between mean shifts were 0.32 V off, where 0.25 was allowed and predicting no change gives 0.44. That supports a large change's direction, and not its size. The other quantities are unchecked. No measured shift was compared for Ca. No measured shift was compared for Sn.", "limits": "There is no silicon channel, gate metal or fixed charge, and the layer was put at the interface by hand. The potentials have no explicit long-range electrostatics. PET-MAD's energies favour large dipoles more than r²SCAN's do, so it probably exaggerates differences between layers. The slab's free faces can set its gap. The melt's height is fixed by an assumed volume for each oxide, which the added thickness mostly repeats.", "note": "This is one small glass. Its step scatters from glass to glass by 0.6 to 1.2 V, depending on the layer, so only the mean of many is a prediction. A state's shares are as the DFT code divides it among the atoms, and another division would give other shares.", "zero_of_the_shifts": "The blank only adds HfO₂ to HfO₂, which should shift nothing, yet its vacuum step lies 0.26 ± 0.05 V from that of the stack with no layer, for an unknown cause. So the zero of these shifts is unsure by about that much, and those from the blank were mostly more negative than the measured ones. This layer's mean shift is negative from the blank and positive from the stack with no layer, so the calculation doesn't show which way it moves a threshold.", "threshold_shift_of_all_cells_V": {"mean": -0.205, "standard_error": 0.081, "cells": 120, "mean_from_the_stack_with_no_layer": 0.043}, "r2SCAN": {"vacuum_step_hafnia_less_silica_eV": -1.431, "slab_gap_eV": 3.051, "highest_filled_state_shares": {"O": 0.96, "Si": 0.0, "Hf": 0.02, "Sn": 0.02, "Ca": 0.0}, "lowest_empty_state_shares": {"O": 0.59, "Si": 0.02, "Hf": 0.04, "Sn": 0.32, "Ca": 0.02}, "threshold_shift_V": 0.48, "largest_force_left_eV_per_angstrom": 0.175, "dopants": {"Ca": {"effective_coordination_number": 5.69, "oxygen_bond_angstrom": 2.372, "share_of_its_oxygens_on_Si": 0.27, "share_of_its_oxygens_on_Hf": 0.55}, "Sn": {"effective_coordination_number": 5.34, "oxygen_bond_angstrom": 2.055, "share_of_its_oxygens_on_Si": 0.27, "share_of_its_oxygens_on_Hf": 0.58}}, "Si_O_Si_bridges": 44, "oxygens_on_one_Si": 8, "O_O_bonds": 0}, "structure_from_the_learned_potentials": {"cell_angstrom": [10.5, 10.5, 29.0], "elements": "O O O O Si O O Si O O O Si O O Si O O Si O O O O O O O O O O Si O Si O Si O O Si O Si O O O O Si O Si O O Si O O Si Si Si O O Si O O O O O Si Si O Si Si O Si Si Si O O O O O O O O O O Hf Hf Hf Hf Hf O Hf O O Hf Hf O O O O O O O O Hf O O O Hf Hf O Hf O O Hf Hf O Hf O O Hf O O O O O O Hf O O Hf Hf Hf O O Hf Hf Hf O Hf O O O O O O O O O O O O O O O O Sn Sn O O Sn O Ca O Sn Sn O Ca Sn O O", "tags": "0100001010110000100011001011011001110111011010101010100011111110001101102121212122212111221212222211221212211112222121111221121121112222111112211111111111111111111111", "positions_angstrom": [[1.927, 1.31, 7.623], [8.631, 9.883, 9.723], [3.949, 4.829, 5.852], [0.362, 1.265, 5.502], [1.901, 1.433, 5.99], [4.692, 8.739, 5.368], [7.65, 2.705, 17.908], [2.369, 4.428, 5.982], [8.564, 1.084, 14.196], [0.579, 6.617, 7.426], [1.536, 7.584, 11.795], [4.974, 6.904, 13.426], [9.398, 4.539, 7.203], [5.057, 4.369, 8.052], [8.849, 8.543, 6.048], [2.846, 0.21, 5.476], [9.186, 1.214, 11.675], [0.757, 1.27, 8.739], [10.086, 7.746, 5.326], [2.122, 8.178, 5.847], [9.204, 7.063, 15.528], [9.701, 6.489, 12.354], [7.41, 8.107, 5.415], [7.438, 3.297, 8.428], [5.411, 2.882, 10.063], [5.612, 6.641, 6.661], [4.968, 7.768, 9.394], [9.886, 9.18, 11.908], [5.364, 5.053, 6.622], [1.142, 4.124, 11.817], [3.941, 2.955, 10.749], [6.166, 9.104, 7.486], [8.04, 3.655, 6.951], [2.957, 4.048, 10.089], [0.386, 5.105, 9.537], [8.714, 8.325, 9.236], [9.86, 1.13, 7.935], [8.456, 2.082, 12.889], [3.248, 1.498, 10.568], [0.766, 2.638, 9.573], [2.357, 2.89, 5.428], [4.307, 3.11, 12.328], [6.038, 6.934, 10.32], [6.804, 4.389, 6.14], [1.323, 3.978, 10.259], [1.598, 4.3, 7.437], [3.082, 9.555, 11.513], [5.981, 8.136, 6.178], [5.066, 0.578, 12.257], [1.528, 5.65, 5.227], [4.091, 0.181, 11.029], [9.491, 1.085, 6.348], [6.146, 3.986, 9.172], [8.904, 10.156, 5.896], [3.611, 9.394, 7.674], [0.962, 7.053, 5.908], [4.326, 5.462, 13.883], [10.041, 7.648, 9.904], [7.452, 7.633, 9.954], [0.583, 0.174, 9.958], [6.364, 5.367, 9.975], [5.364, 2.019, 12.959], [2.428, 8.648, 12.718], [8.875, 8.168, 7.622], [4.966, 9.235, 8.565], [0.256, 5.11, 7.941], [5.599, 6.925, 11.894], [10.454, 7.628, 11.475], [3.306, 9.262, 6.074], [9.702, 10.434, 10.816], [5.019, 10.328, 9.726], [8.444, 2.309, 6.128], [2.654, 6.622, 23.711], [2.679, 0.28, 20.048], [2.65, 1.373, 23.714], [3.126, 3.217, 16.142], [6.152, 9.062, 23.77], [7.981, 0.038, 18.336], [4.399, 1.412, 21.759], [4.677, 2.912, 17.955], [9.652, 5.251, 22.239], [4.402, 2.666, 23.344], [0.903, 7.914, 23.341], [9.574, 3.924, 18.037], [7.901, 7.915, 23.341], [0.965, 0.435, 18.173], [0.787, 6.769, 19.617], [9.581, 8.043, 19.394], [7.901, 1.415, 21.759], [0.902, 2.664, 23.342], [1.012, 1.774, 19.683], [2.653, 9.063, 23.773], [6.197, 7.29, 14.463], [0.904, 4.136, 21.953], [0.898, 1.414, 21.758], [2.652, 3.814, 23.771], [9.651, 6.619, 23.711], [7.899, 6.665, 21.757], [4.505, 5.475, 18.311], [2.733, 9.674, 18.2], [6.15, 6.622, 23.711], [9.652, 3.81, 23.765], [2.453, 8.068, 19.604], [2.654, 0.001, 22.244], [9.854, 9.703, 18.245], [6.152, 1.373, 23.714], [6.152, 5.251, 22.24], [0.96, 8.393, 17.407], [1.16, 3.662, 14.444], [7.874, 6.815, 19.619], [4.525, 1.716, 19.742], [7.902, 9.388, 21.953], [6.152, 0.002, 22.244], [9.653, 9.059, 23.765], [6.153, 3.813, 23.768], [7.882, 1.571, 19.698], [4.4, 6.663, 21.754], [7.28, 7.903, 17.57], [6.149, 8.072, 19.841], [9.615, 2.763, 19.679], [6.251, 5.528, 20.087], [4.402, 4.136, 21.954], [4.402, 7.913, 23.341], [9.76, 0.28, 20.096], [2.817, 2.834, 19.755], [7.902, 2.666, 23.342], [6.128, 9.486, 18.34], [4.46, 1.523, 16.329], [4.402, 9.386, 21.955], [2.464, 5.515, 19.887], [2.91, 4.188, 18.104], [4.308, 7.003, 19.578], [9.654, 0.001, 22.242], [0.906, 9.387, 21.955], [2.652, 5.251, 22.241], [7.902, 4.138, 21.952], [6.168, 0.257, 20.108], [2.892, 0.332, 16.369], [6.227, 2.844, 19.958], [9.65, 5.579, 20.199], [8.047, 5.361, 18.184], [9.652, 1.369, 23.714], [0.901, 6.662, 21.757], [6.894, 2.366, 12.589], [9.546, 10.354, 16.316], [5.08, 1.967, 14.524], [4.371, 8.387, 17.994], [1.462, 9.358, 13.777], [9.546, 2.796, 16.352], [0.166, 5.738, 17.893], [4.505, 0.365, 18.233], [0.635, 6.765, 16.238], [8.14, 1.328, 16.208], [1.049, 3.199, 18.06], [6.32, 0.51, 16.454], [7.26, 6.608, 16.022], [3.723, 7.943, 13.443], [1.104, 1.859, 15.955], [1.17, 6.224, 14.371], [2.769, 4.784, 14.845], [0.025, 4.854, 13.213], [2.4, 5.706, 16.635], [9.821, 9.381, 14.243], [6.241, 4.283, 18.319], [9.068, 3.543, 13.144], [6.332, 4.904, 16.34]]}, "structure_after_r2SCAN": {"cell_angstrom": [10.5, 10.5, 29.0], "elements": "O O O O Si O O Si O O O Si O O Si O O Si O O O O O O O O O O Si O Si O Si O O Si O Si O O O O Si O Si O O Si O O Si Si Si O O Si O O O O O Si Si O Si Si O Si Si Si O O O O O O O O O O Hf Hf Hf Hf Hf O Hf O O Hf Hf O O O O O O O O Hf O O O Hf Hf O Hf O O Hf Hf O Hf O O Hf O O O O O O Hf O O Hf Hf Hf O O Hf Hf Hf O Hf O O O O O O O O O O O O O O O O Sn Sn O O Sn O Ca O Sn Sn O Ca Sn O O", "tags": "0100001010110000100011001011011001110111011010101010100011111110001101102121212122212111221212222211221212211112222121111221121121112222111112211111111111111111111111", "positions_angstrom": [[1.927, 1.31, 7.623], [8.694, 9.791, 9.815], [3.949, 4.829, 5.852], [0.362, 1.265, 5.502], [1.901, 1.433, 5.99], [4.692, 8.739, 5.368], [8.239, 3.181, 17.65], [2.369, 4.428, 5.982], [8.691, 1.272, 14.072], [0.579, 6.617, 7.426], [1.74, 7.632, 11.804], [5.344, 6.999, 13.393], [9.398, 4.539, 7.203], [5.057, 4.369, 8.052], [8.849, 8.543, 6.048], [2.846, 0.21, 5.476], [9.398, 1.2, 11.611], [0.757, 1.27, 8.739], [10.086, 7.746, 5.326], [2.122, 8.178, 5.847], [9.699, 7.569, 15.303], [9.933, 6.454, 12.33], [7.41, 8.107, 5.415], [7.438, 3.297, 8.428], [5.398, 2.737, 9.913], [5.612, 6.641, 6.661], [5.047, 7.738, 9.351], [10.145, 9.198, 11.941], [5.364, 5.053, 6.622], [1.41, 4.219, 11.706], [3.967, 2.929, 10.655], [6.166, 9.104, 7.486], [8.04, 3.655, 6.951], [3.019, 3.971, 9.878], [0.398, 5.086, 9.527], [8.823, 8.264, 9.238], [9.86, 1.13, 7.935], [8.646, 2.176, 12.709], [3.224, 1.488, 10.685], [0.752, 2.612, 9.605], [2.357, 2.89, 5.428], [4.476, 3.24, 12.176], [6.127, 6.904, 10.259], [6.804, 4.389, 6.14], [1.405, 3.969, 10.159], [1.598, 4.3, 7.437], [3.085, 9.754, 11.979], [5.981, 8.136, 6.178], [5.238, 0.716, 12.219], [1.528, 5.65, 5.227], [4.104, 0.21, 11.177], [9.491, 1.085, 6.348], [6.135, 3.944, 9.161], [8.904, 10.156, 5.896], [3.611, 9.394, 7.674], [0.962, 7.053, 5.908], [4.839, 5.497, 13.786], [10.186, 7.667, 9.923], [7.582, 7.452, 9.826], [0.68, 0.102, 9.884], [6.286, 5.286, 10.052], [5.635, 2.209, 12.74], [2.594, 8.51, 12.913], [8.875, 8.168, 7.622], [4.966, 9.235, 8.565], [0.256, 5.11, 7.941], [5.825, 7.111, 11.836], [10.643, 7.622, 11.488], [3.306, 9.262, 6.074], [9.845, 10.38, 10.796], [4.892, 10.224, 9.826], [8.444, 2.309, 6.128], [3.279, 7.159, 23.44], [3.271, 0.805, 19.82], [3.275, 1.91, 23.443], [3.603, 3.508, 15.984], [6.777, 9.599, 23.499], [8.614, 0.55, 18.07], [5.024, 1.949, 21.489], [5.294, 3.4, 17.69], [10.278, 5.788, 21.969], [5.027, 3.202, 23.073], [1.528, 8.451, 23.07], [10.193, 4.459, 17.734], [8.526, 8.452, 23.07], [1.588, 0.951, 17.94], [1.395, 7.28, 19.249], [10.158, 8.57, 19.171], [8.526, 1.952, 21.488], [1.527, 3.201, 23.071], [1.615, 2.322, 19.43], [3.278, 9.6, 23.502], [6.562, 7.567, 14.334], [1.529, 4.673, 21.682], [1.523, 1.95, 21.487], [3.278, 4.351, 23.5], [10.276, 7.156, 23.441], [8.524, 7.201, 21.486], [5.135, 5.978, 18.011], [3.326, 10.122, 18.013], [6.775, 7.158, 23.441], [10.277, 4.347, 23.494], [3.101, 8.56, 19.397], [3.28, 0.538, 21.974], [10.479, 10.21, 18.036], [6.777, 1.909, 23.443], [6.777, 5.788, 21.97], [1.564, 8.826, 17.284], [1.679, 3.629, 14.179], [8.486, 7.339, 19.363], [5.128, 2.239, 19.486], [8.527, 9.925, 21.683], [6.777, 0.538, 21.973], [10.278, 9.596, 23.494], [6.778, 4.35, 23.497], [8.5, 2.092, 19.443], [5.025, 7.199, 21.484], [7.842, 8.392, 17.295], [6.788, 8.593, 19.596], [10.203, 3.29, 19.389], [6.83, 6.061, 19.823], [5.027, 4.672, 21.683], [5.027, 8.45, 23.071], [10.376, 0.807, 19.837], [3.429, 3.351, 19.48], [8.528, 3.202, 23.071], [6.717, 10.006, 18.079], [4.984, 1.906, 16.125], [5.027, 9.923, 21.684], [3.057, 6.018, 19.545], [3.515, 4.7, 17.821], [4.963, 7.49, 19.314], [10.279, 0.538, 21.971], [1.531, 9.924, 21.684], [3.278, 5.787, 21.97], [8.527, 4.674, 21.682], [6.788, 0.785, 19.83], [3.483, 0.637, 16.108], [6.843, 3.371, 19.711], [10.299, 6.096, 19.898], [8.627, 5.86, 17.948], [10.278, 1.906, 23.443], [1.526, 7.199, 21.486], [7.14, 2.485, 12.214], [10.19, 10.888, 16.083], [5.585, 2.302, 14.319], [4.995, 8.876, 17.757], [1.624, 8.852, 14.218], [10.098, 3.279, 16.061], [0.732, 6.296, 17.499], [5.047, 0.846, 18.029], [1.287, 7.359, 15.812], [8.676, 1.799, 16.049], [1.626, 3.742, 17.825], [6.868, 0.937, 16.314], [7.808, 7.022, 15.823], [3.948, 7.86, 13.513], [1.611, 2.084, 15.814], [1.486, 6.152, 14.187], [3.154, 4.921, 14.594], [0.321, 4.818, 13.168], [2.987, 6.116, 16.27], [9.88, 9.626, 14.208], [6.841, 4.758, 18.067], [9.314, 3.6, 12.997], [7.012, 5.261, 16.074]]}, "run_times": ["melt and quench of 2 cells with the learned potential PET-MAD, 64 runs (166 atoms): 2,030 to 5,473 s each on 4 vCPUs (AMD EPYC, Intel Xeon).", "r²SCAN relaxation, 126 runs (166 atoms): 122 to 878 s each on 16 vCPUs (AMD EPYC, Intel Xeon).", "HSE06 single point, 4 runs (166 atoms): 543 to 712 s each on 16 vCPUs (AMD EPYC, Intel Xeon)."]}